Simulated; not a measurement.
{"formula": "FeB4", "space_group": "Immm", "property": "optical response and colour of a metal", "method": {"name": "r²SCAN", "program": "dft", "known_error": "In our tests on 21 metals, its reflectance near 633 nm missed the measured one by 4 percentage points in the median, but by 19 to 28 in copper, TiN and AuAl₂, and in an earlier test by 38 in VN."}, "notes": ["The spectrum is that of independent particles, without local fields or spin–orbit coupling. The free electrons' damping isn't calculated, but taken as 0.1 eV. The transitions between bands are smeared by 0.1 eV, and their lifetimes, which would smooth peaks and dips, are left out.", "A reflectance is a flat surface's at normal incidence, and the colour is that of its mirror reflection in daylight. They and ε are means over polarisations. The film is free-standing and has that mean ε, and the sunlight is AM1.5G. The sphere is far smaller than the wavelength, and a value for a range is a mean over photon energy. The dip is the lowest clear local minimum from 390 to 750 nm, and its place is only rough.", "The lowest plasmon is taken as the first energy at which ε₁ rises through zero with an ε₂ under 2, or under 5 if that zero is sharp. The strongest peak of energy loss can lie far higher. Over 8 eV ε₁ often grazes zero, so the plasmon can be many eV wide, and another zero could have counted. Its energy hasn't been tested against measurement.", "The remaining notes are on the crystal's structure and ground state.", "r²SCAN puts the magnetic metals Cr, Fe and Co too low in energy beside many of their compounds, so one that has been made can seem unstable, most of all where that element is among its competing phases."], "caution": "The crystal's structure or ground state is in some doubt; see the notes after the results.", "structure": {"cell": {"a": 3.038, "b": 4.515, "c": 5.257}, "sites": [["Fe", "2a", 0, 0, 0], ["B", "8l", 0, 0.2115, 0.3406]], "relaxed_in": "r²SCAN", "starting_structure": "a calculated one from the Alexandria database"}, "values": {"unscreened_plasma_energy_of_free_electrons_eV": 3.4, "least_unscreened_plasma_energy_over_polarisations_eV": 2.94, "polarisation_of_plasmon_and_onset": "along c", "lowest_plasmon_eV": 9.08, "interband_onset_eV": null, "reflectance_percent": {"450 nm": 40, "550 nm": 34, "633 nm": 38, "650 nm": 38}, "permittivity_at_633_nm": {"ε1": 13, "ε2": 9.9}, "dip_in_reflectance": {"wavelength_nm": 550, "reflectance_percent": 34}, "interband_ε2": {"0.5 eV": 4.4, "0.75 eV": 4.5, "1 eV": 5.1, "1.25 eV": 5.9, "1.5 eV": 6.9, "2 eV": 9.9, "3 eV": 15, "5 eV": 15}, "colour_CIELAB": {"L*": 66, "a*": 5, "b*": -5, "C*": 7}, "sunlight_absorbed_by_an_opaque_piece_percent": 62, "daylight_through_a_10_nm_film_percent": 42, "width_of_hyperbolic_range_eV": 0.0, "absorption_of_a_small_sphere_in_water_um2_per_um3": {"400 to 700 nm": 6.1, "700 to 1350 nm": 4.0}, "mean_interband_ε2_from_800_to_2500_nm": 5.4}, "ground_state": {"method": "r²SCAN", "program": "dft", "energy_above_hull_meV_per_atom": 40, "magnetic_order": "none"}, "notes_on_the_results": {"notes": ["The free electrons' plasma energy is 3.40 eV (2.9 along a, 3.3 along b and 3.9 along c). The plasmon is given for light polarised along c, where the crystal conducts best. That polarisation's ε₁ first rises through zero at 0.88 eV, but with an ε₂ of 10 that is too damped to count as a plasmon. The lowest zero that is sharp, or has little loss, is the plasmon at 9.08 eV.", "Up to 8 eV, the mean ε₂ of the transitions between bands has local peaks of 9.9 at 2.0 eV, 16 at 3.2 eV and 17 at 5.3 eV. For light polarised along c, the ε₂ of the transitions between bands is already over 1 at 0.3 eV, the lowest energy that is looked at, so no onset is given. A clear window, in which it stays under 1 just above the plasmon, is looked for only where the plasmon lies under 5 eV.", "At 633 nm, depending on the polarisation, it reflects 32% along a, 42% along b and 40% along c, a contrast of 10 points.", "Between 0.5 and 5 eV, a small sphere of it in water absorbs with its most prominent peak at 0.69 eV, where its cross-section for each volume is 9.9 μm² per μm³ and ε is −3.5 + 5.0i for the polarisation that absorbs most. By 5 eV that cross-section has risen further, to 24. The sphere's plasmon needs ε₁ near −3.5 and a small ε₂.", "From 5.35 eV to 8 eV, the highest that is looked at, ε₁ is negative for one polarisation and positive for another, and that is the widest of several such stretches. But to count as hyperbolic it has to be larger in size than ε₂ in both, and no such range is 0.05 eV wide. Within that stretch it comes nearest at 5.89 eV, where ε is 3.6 + 14i along a, −3.7 + 14i along b and −2.7 + 18i along c.", "The remaining notes are on the crystal's structure and ground state.", "Another structure of this formula, a measured one (COD 1512396) in space group Pnnm, lies 26 meV per atom below the crystal."]}, "run_times": {"this_property": ["r²SCAN single point with independent-particle optics (5 atoms, 1,600 k-points, 20 empty bands): 7.7 min on 4 vCPUs (AMD EPYC)."]}}